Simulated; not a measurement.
{"formula": "BN", "space_group": "P6_3/mmc", "property": "point defect", "of": {"defect": "N vacancy"}, "method": {"name": "HSE06 supercell at one k-point, with the atoms relaxed from where r²SCAN+rVV10 left them after a search in PBEsol, and corrected for its size, with r²SCAN+rVV10's changes of energy in a larger supercell of 200 atoms", "program": "VASP 6.6.1, with our DFT code for the band gap and the permittivities, and pydefect 0.10.1 for the correction", "known_error": "Seven anion vacancies' levels were 0.5 eV from measured ones on average; those tests had no larger supercell and no relaxation in the hybrid."}, "notes": ["Charges from +3 to −1 were calculated, in a supercell of 96 atoms whose images lie 9.9 Å apart. There, at one mean-value k-point, away from Γ, VASP relaxed twelve defect structures with PBEsol, and then, with r²SCAN+rVV10, the best at each charge that the defect held. A relaxation stops, often at its first step in the second functional, once it is predicted to gain under 4 meV more in the first or 8 meV in the second, and that gain is counted. One that runs out of steps may have up to 50 meV left. The size correction (after Kumagai and Oba) uses a static permittivity of 3.2 to 6.3 by axis.", "The remaining notes are on the crystal's structure and ground state.", "The gap in r²SCAN+rVV10 is typically 20 to 30% too narrow, by our tests."], "caution": "Some of these results are doubtful; see the notes after them.", "values": {"host_band_gap_eV": 5.52, "stable_charges": [1, 0, -1], "transition_levels": [{"charges": "+1/0", "above_valence_band_eV": 3.31, "below_conduction_band_eV": 2.21}, {"charges": "0/-1", "above_valence_band_eV": 4.3, "below_conduction_band_eV": 1.22}], "capture_of_a_carrier": {"charge_before": 0, "captures": "hole", "zero_phonon_line_eV": 3.31, "relaxation_energy_eV": 0.81, "mean_phonon_energy_meV": 103, "huang_rhys_factor": 7.9, "classical_barrier_to_nonradiative_capture_eV": 1.92, "emission_peak_if_radiative_eV": 2.5, "emission_width_at_300_K_eV": 0.69}}, "structure": {"cell": {"a": 2.501, "c": 6.526}, "sites": [["B", "2c", "1/3", "2/3", 0.25], ["N", "2d", "1/3", "2/3", 0.75]], "relaxed_in": "r²SCAN+rVV10", "starting_structure": "a measured one from the Crystallography Open Database"}, "ground_state": {"method": "r²SCAN+rVV10", "program": "our DFT code", "energy_above_hull_meV_per_atom": 0, "magnetic_order": "none"}, "notes_on_the_results": {"notes": ["VASP then relaxed the perfect cell and three of the defect's structures in HSE06, on the same lattice but without dispersion forces. The perfect cell's atoms hardly moved. The valence-band top is the perfect cell's highest level, moved by r²SCAN's step from its k-point to the true top, and the gap of 5.5 eV is HSE06's by our DFT code.", "With r²SCAN+rVV10, VASP also relaxed the states that are stable or nearly so in a larger supercell, of 200 atoms whose images lie 12.5 Å apart, and corrected them likewise. That changed their energies by +0.03 eV at +1, 0.00 eV at 0 and 0.00 eV at −1. HSE06 wasn't run in that cell, and its energies at those charges are given the same changes.", "As the Fermi level rises through the gap, the defect's charge goes from +1 to 0, then −1. (+1/0) lies 3.31 eV above the valence-band top and 2.21 eV below the conduction-band bottom. (0/−1) lies 4.30 eV above the valence-band top and 1.22 eV below the conduction-band bottom.", "Counting from the valence-band top, the study from r²SCAN+rVV10's energies, in the same gap, has (+1/0) at 3.21 eV; (0/−1) at 4.28 eV.", "At a charge of +1, its 3 nearest B (at first 1.44 Å away) move by under 0.05 Å on average. At a charge of 0, with one unpaired electron and 55% of the atoms' spin on two B, its 3 nearest B (at first 1.44 Å away) move about 0.1 Å inwards. At a charge of −1, its 3 nearest B (at first 1.44 Å away) move by up to 0.3 Å inwards.", "The defect's own relaxation in HSE06 gained 0.00 eV at +1, 0.01 eV at 0 and 0.01 eV at −1.", "At a charge of 0 the defect can capture a hole from the valence-band top, which frees 3.31 eV. The atoms then move, by 1.6 amu^½ Å in mass-weighted distance, and give 0.81 eV to phonons, so the emission peaks at 2.50 eV. Of that relaxation, 0.15 eV is the correction for the cell's size, mostly for the ions' polarisation beyond it. The motion and its forces are only those within the cell. By the forces that set off that motion, the phonons' mean energy is 103 meV, and so the Huang–Rhys factor is 7.9. That makes the band 0.68 eV wide at half its height in the cold, and 0.69 eV at 300 K. The two states' parabolas cross 1.9 eV up, which is the classical barrier to capture without light. Any error in HSE06's gap passes into these energies. Stiff modes rule the phonons' mean energy, so the Huang–Rhys factor is a lower bound. In our one test, HSE06 put the emission of C in GaN 0.6 eV too low.", "HSE06 often makes so wide a gap too narrow, by a few tenths of an eV or, in the widest, by over 2 eV, so levels may lie further from one edge or both than is given, and one just inside the true gap may be missed."]}, "run_times": {"this_property": ["Our DFT code, r²SCAN single point, 2 runs (4 atoms): 3 s (324 k-points) and 7 s (1,350 k-points) on 4 vCPUs.", "Our DFT code, r²SCAN single point with band energies, 4 runs (4 atoms): from 2 s (720 k-points, bands at 4 k-points) to 4 s (324 k-points, bands at 140 k-points) on 4 vCPUs, summing to 12 s.", "Our DFT code, HSE06 single point with band energies (4 atoms, 192 k-points, bands at 6 k-points): 12 s on 16 vCPUs (AMD EPYC).", "Our DFT code, r²SCAN DFPT Γ-point phonons, permittivity and Born charges with their ground state (4 atoms, 324 k-points, 324-point k-mesh for the density and further k-points of its own for the field's response): 8 s on 4 vCPUs (Intel Xeon 6975P-C).", "pydefect, finite-size charge corrections, 17 runs: 2 to 3 s each on 4 vCPUs, summing to 35 s.", "Its runs, timed or not, include those on the perfect crystal, and the semilocal search for the defect's structures."]}}